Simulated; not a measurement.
{"formula": "Mn2(PO4)Cl", "space_group": "Pna2_1", "property": "vacancy", "of": {"defect": "Mn vacancy", "site": ["Mn", "4a", 0.1201, 0.1043, 0], "charge": 0}, "method": {"name": "r²SCAN+U (U = 1.7 eV on Mn) supercell, relaxed in a fixed cell", "program": "dft", "known_error": ""}, "notes": ["It is in an antiferromagnetic supercell of 128 atoms that repeats every 12.7 Å.", "With a U, the energy of elemental Mn has a shift that is fitted to measured formation enthalpies.", "In the compound the chemical potential of Mn is at most its element's, and wherever it is lower, the vacancy costs less by as much.", "Only the neutral defect was calculated, though in a crystal with a gap a charged one may cost less.", "An element's sites are numbered in the order in which the structure lists them.", "The remaining notes are on the crystal's structure and ground state.", "In our tests on oxides of divalent Mn or Ni, the gap in r²SCAN with a U was mostly too narrow, by up to 1.8 eV.", "r²SCAN+U can choose the wrong magnetic order, or give one to a crystal that really has none."], "structure": {"cell": {"a": 11.416, "b": 8.097, "c": 4.916}, "sites": [["Mn", "4a", 0.1201, 0.1043, 0], ["Mn", "4a", 0.1241, 0.6539, 0.0039], ["P", "4a", 0.1637, 0.878, 0.4544], ["O", "4a", 0.0444, 0.8756, 0.3015], ["O", "4a", 0.1494, 0.8782, 0.7645], ["O", "4a", 0.2258, 0.0358, 0.355], ["O", "4a", 0.2287, 0.7227, 0.3544], ["Cl", "4a", 0.066, 0.3788, 0.2637]], "relaxed_in": "r²SCAN+U (U = 1.7 eV on Mn)", "starting_structure": "a measured one from the Crystallography Open Database"}, "values": {"formation_energy_with_its_atom_put_in_its_element_eV": 5.7, "element_as": "Mn's fitted energy", "change_of_net_moment_muB": 3.0}, "ground_state": {"method": "r²SCAN+U", "program": "dft", "energy_above_hull_meV_per_atom": 0, "magnetic_order": "antiferromagnetic"}, "notes_on_the_results": {"notes": ["Of the sites that DFT relaxed, the cheapest is Mn1.", "Relaxing moves the nearest atoms: 4 O by between 0.02 Å inwards and 0.36 Å outwards. The distances that shorten by 0.4 Å or more, to under 3.6 Å, are 2 Mn–O from 2.51 to 1.98 Å, 1 Mn–O from 3.45 to 3.02 Å, 2 Cl–O from 3.99 to 3.48 Å, 1 O–O from 3.34 to 2.88 Å and 1 O–O from 3.70 to 3.06 Å.", "The crystal's gap in r²SCAN+U is 4.19 eV, and the vacancy leaves 1.0 empty states in it, about 0.8 eV above the valence band, and 1.0 empty states in it, about 1.1 eV above the valence band, and 7.0 empty states in it, about 3.6 eV above the valence band (from 3.4 to 3.8 eV in this cell). Further empty levels lie down to about 0.3 eV under the conduction band, and its filled levels lie up to about 0.1 eV above the valence band.", "If Mn's charge in the crystal is +2, as was assumed, its vacancy leaves two holes. A U can hold them on single atoms, so relaxations were started with them on chosen atoms, and with none chosen. In the lowest, they go mainly to 1 Mn at 3.6 Å and 1 Mn at 4.1 Å from the empty site. The moment within those atoms' spheres is 3.4 to 3.5 μB, against 4.2 in the crystal. Every start ended in that state. No start put a lone hole on a single anion. Other placements may be lower.", "A learned potential (PET-OMat) gave DFT its first guesses, and found no other low minimum by pushing the atoms around this vacancy. Four further starting structures for DFT, on one of the sites, had a new bond between two of the vacancy's anions, or one anion moved into the empty site. Those gave no clearly lower form. Also relaxed: Mn2, 0.05 eV higher (its largest move is O's 0.53 Å); Mn1 from a starting structure with bonded anions, 0.15 eV higher (its largest move is O's 0.36 Å and its shortest new contact is Mn–O at 2.01 Å); Mn1 from a starting structure with bonded anions, 0.26 eV higher (its largest move is O's 0.42 Å and its shortest new contact is Mn–O at 1.95 Å); Mn1 from a starting structure with an anion in the empty site, 0.32 eV higher."]}, "run_times": {"this_property": ["The learned potential PET-OMat, relaxations of a supercell with a vacancy (127 atoms, 2 defect positions): 4.4 min on 16 vCPUs (Intel Xeon).", "r²SCAN+U relaxation in a fixed cell, 20 runs (4 k-points, spin-polarised): from 3.3 min (128 atoms, 6 steps) to 28 min (127 atoms, 22 steps) on 16 vCPUs (Intel Xeon), summing to 4.3 h.", "r²SCAN+U single point (32 atoms, 16 k-points, spin-polarised): 52 s on 4 vCPUs (Intel Xeon).", "r²SCAN+U single point, 3 runs (spin-polarised): from 63 s (32 atoms, 64 k-points) to 7.6 min (127 atoms, 16 k-points) on 16 vCPUs (Intel Xeon), summing to 16 min.", "Together these used 74 vCPU-hours.", "Its runs, timed or not, include those on the perfect crystal, but not any shared ones behind its element's energy."]}}